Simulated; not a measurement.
{"formula": "Ba2YbInSe5", "space_group": "Cmc2_1", "property": "band gap", "method": {"name": "HSE06, without phonons or spin–orbit coupling", "program": "dft", "known_error": "We have no test on such magnets, and in our tests on 44 magnetic insulators of 3d metals HSE06 missed the measured gap by 0.7 eV on average."}, "notes": ["Whether the gap is direct is judged in the zone of the magnetic cell, which is twice as large as the crystal's primitive cell and folds its bands.", "HSE06 with spin–orbit coupling isn't set up here for magnets.", "Spin–orbit coupling, which is left out, splits a partly filled f shell, and may change this gap markedly.", "The remaining notes are on the crystal's structure and ground state.", "r²SCAN binds trivalent Yb too weakly, by about 0.6 eV for each Yb atom beyond its usual error, and divalent YbCl₂ by 0.4, in our tests against measurement. It also puts Yb's filled 4f levels too high, which narrows the gap of a compound of divalent Yb or closes it.", "r²SCAN+rVV10 can give a metal moments that are too large, or that the real one lacks, and can choose the wrong order."], "caution": "The crystal's structure or ground state is in some doubt; see the notes after the results.", "values": {"band_gap_eV": 1.46, "gap_type": "indirect", "least_direct_gap_eV": 1.5, "band_gap_with_spin_orbit_eV": null, "sizes_of_the_largest_moments_within_atomic_spheres_μB": {"Yb": 0.96}}, "structure": {"cell": {"a": 4.28, "b": 18.653, "c": 13.274}, "sites": [["Ba", "4a", 0, 0.1189, 0], ["Ba", "4a", 0, 0.1323, 0.3679], ["Yb", "4a", 0, 0.2095, 0.6649], ["In", "4a", 0, 0.4473, 0.2442], ["Se", "4a", 0, 0.0506, 0.6306], ["Se", "4a", 0, 0.2935, 0.0262], ["Se", "4a", 0, 0.3113, 0.3117], ["Se", "4a", 0, 0.3569, 0.6812], ["Se", "4a", 0, 0.4959, 0.9167]], "relaxed_in": "r²SCAN+rVV10", "starting_structure": "a calculated one from the Materials Project"}, "ground_state": {"method": "r²SCAN+rVV10", "program": "dft", "energy_above_hull_meV_per_atom": 0, "band_gap_eV": 0.0, "band_gap_with_spin_orbit_eV": 0.0, "magnetic_order": "antiferromagnetic"}, "notes_on_the_results": {"notes": ["The structure was relaxed as a metal's, since r²SCAN+rVV10 leaves it no gap.", "The remaining notes are on the crystal's structure and ground state.", "With an open 4f shell on Yb, the crystal may really have a gap: in our tests r²SCAN left none in NaYbS₂, to which HSE06 gave 2.2 eV.", "Spin–orbit coupling takes the ground state's density of states at the Fermi level from 0.17 to 0.52 per eV per atom. So large a change may come from a sharp peak, and is then unreliable."]}, "run_times": {"this_property": ["HSE06 single point with band energies, 2 runs (36 atoms, 4 k-points, bands at 5 k-points, spin-polarised): 1.9 to 2.0 h each on 32 vCPUs (AMD EPYC)."]}}